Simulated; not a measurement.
{"formula": "SrIrAl2", "space_group": "R-3m", "property": "electric field gradients and quadrupole couplings", "method": {"name": "r²SCAN", "program": "dft", "known_error": "These runs use's own PAW data, which differ from the ground state's."}, "notes": ["The gradients are for atoms at rest. Vzz is the tensor's principal value of largest size. A coupling is the size of eQVzz/h, for the isotope's tabulated quadrupole moment Q (Stone, IAEA, INDC(NDS)-0833, 2021).", "Spin–orbit coupling is left out, which can move the gradients at and beside Ir. In our tests it moved some heavy elements' by next to nothing, and Bi's in Bi₂Se₃ by over half."], "caution": "Some of these results are doubtful; see the notes after them.", "structure": {"cell": {"a": 4.291, "c": 16.988}, "sites": [["Sr", "3a", 0, 0, 0], ["Ir", "3b", 0, 0, 0.5], ["Al", "6c", 0, 0, 0.1943]], "relaxed_in": "r²SCAN", "starting_structure": "a calculated one from the Alexandria database"}, "values": {"sites": {"Sr": {"Vzz_1e21_V_per_m2": -4.2, "asymmetry": 0.0, "isotope": "87Sr", "quadrupole_coupling_size_MHz": 31.0, "highest_NQR_line_MHz": 5.17}, "Ir": {"Vzz_1e21_V_per_m2": 11.9, "asymmetry": 0.0, "Vzz_axis": "along c", "isotope": "191Ir", "quadrupole_coupling_size_MHz": 234, "highest_NQR_line_MHz": 117}, "Al": {"Vzz_1e21_V_per_m2": 5.04, "asymmetry": 0.0, "isotope": "27Al", "quadrupole_coupling_size_MHz": 17.9, "highest_NQR_line_MHz": 5.36}}}, "ground_state": {"method": "r²SCAN", "program": "dft", "energy_above_hull_meV_per_atom": 26, "magnetic_order": "none"}, "notes_on_the_results": {"notes": ["By Löwdin's projections in the DFT code, Ir's d orbitals hold 8.21 electrons, and dxy + dx²−y² − (dxz + dyz)/2 − dz² is −0.07, with z along the axis of Vzz. These counts move charge from anions to cations, so they compare only between sites with like neighbours, and to about 0.03 electron. A positive imbalance makes Vzz more positive, but uneven p orbitals, which aren't counted, often outweigh it.", "The gradient at Ir is less sure than the known error says.", "At Sr and Al, a coarser mesh of k-points may change the gradient by up to a quarter, or by 0.04 × 10²¹ V/m² where it is small.", "The remaining notes are on the crystal's structure and ground state.", "The crystal lies 26 meV per atom above another structure of this formula, one built by analogy with a form of SrIrIn₂, in space group Cmcm."]}, "run_times": {"this_property": ["r²SCAN single point with electric field gradients (4 atoms, 12,544 k-points): 77 s on 4 vCPUs (Intel Xeon).", "r²SCAN single point with electric field gradients on a coarser k-mesh as a check (4 atoms, 5,324 k-points): 21 s on 4 vCPUs (Intel Xeon).", "r²SCAN single point (4 atoms, 2,560 k-points): 17 s on 4 vCPUs (Intel Xeon).", "Together these used 7.7 vCPU-minutes."]}}